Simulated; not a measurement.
{"formula": "V4NiPt5", "space_group": "P4/mmm", "property": "Bader charges", "method": {"name": "r²SCAN, with Bader's analysis of the density", "program": "our DFT code", "known_error": "In our tests on over 100 crystals, our DFT code's and VASP's mean charges of an element differed by 0.01 e in the median, and by about 0.3 e at most, in perchlorates, where our DFT code's match a calculation with all the electrons."}, "notes": ["Sites are numbered by element in the order of the structure's list, and are given only where an element's atoms differ by 0.05 e or more.", "A Bader charge is not an oxidation state: in a salt it's usually smaller, and in an alloy it also counts how the atoms share the space.", "Our own script averages the atoms' charges, and gives any maximum of the density on a bond between two like atoms of a non-metal or metalloid to those atoms.", "Electrons between the atoms, as in an electride, count as an atom's unless the density has a maximum there.", "The values leave out spin–orbit coupling.", "The remaining notes are on the crystal's structure and ground state.", "r²SCAN can give a metal moments that are too large, or that the real one lacks, and can choose the wrong order."], "structure": {"cell": {"a": 2.704, "c": 19.044}, "sites": [["V", "2g", 0, 0, 0.195], ["V", "2g", 0, 0, 0.3982], ["Ni", "1a", 0, 0, 0], ["Pt", "1d", 0.5, 0.5, 0.5], ["Pt", "2h", 0.5, 0.5, 0.0969], ["Pt", "2h", 0.5, 0.5, 0.2966]], "relaxed_in": "r²SCAN", "starting_structure": "a calculated one from the Alexandria database"}, "values": {"mean_charges_e": {"V": 1.14, "Ni": 0.31, "Pt": -0.97}, "charges_of_unlike_sites_e": {"Pt1": -1.12, "Pt2": -0.75, "Pt3": -1.12}, "mean_basin_volumes_Å3": {"V": 9.7, "Ni": 10.5, "Pt": 18.0}}, "ground_state": {"method": "r²SCAN", "program": "our DFT code", "energy_above_hull_meV_per_atom": 65, "magnetic_order": "ferrimagnetic"}, "run_times": {"this_property": ["Our DFT code, r²SCAN single point with Bader charges (20 atoms, 324 k-points, spin-polarised): 2.8 min on 16 vCPUs (AMD EPYC)."]}}